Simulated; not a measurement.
{"formula": "Ca2Zn2Sb3", "space_group": "C2/m", "property": "Mössbauer parameters", "of": {"nucleus": "121Sb"}, "method": {"name": "r²SCAN+rVV10", "program": "dft", "known_error": "In our tests its isomer shifts missed 16 measured ones by 0.5 mm/s on average, and its quadrupole couplings missed 83 measured ones of various elements, three of them Sb's, by 10% in the median."}, "notes": ["The parameters are for atoms at rest. Velocities are for the γ ray of 37.13 keV. The coupling is eQVzz, for the ground level's tabulated quadrupole moment Q of −543 mb (Stone, IAEA, INDC(NDS)-0833, 2021). A site's number counts its element's sites in the structure's order.", "The isomer shift is against InSb, from the density at the nucleus by a straight line that is fitted to the measured shifts of 16 sites. In our tests that line put InSb itself at +0.47 mm/s, and not at zero. How well it ranks similar crystals hasn't been tested.", "Spin–orbit coupling is left out, which can move the gradients at and beside Sb. In our tests it moved some heavy elements' by next to nothing, and Bi's in Bi₂Se₃ by over half.", "Where the asymmetry is near 1, the signs and Vzz's axis say little.", "The remaining notes are on the crystal's structure and ground state.", "The ground state's two gaps alone don't show whether spin–orbit coupling has inverted the bands."], "caution": "Some of these results are doubtful; see the notes after them.", "structure": {"cell": {"a": 16.539, "b": 4.464, "c": 12.219, "beta": 126.15}, "sites": [["Ca", "4i", 0.0983, 0, 0.4435], ["Ca", "4i", 0.2382, 0, 0.8381], ["Zn", "4i", 0.0923, 0, 0.1608], ["Zn", "4i", 0.4581, 0, 0.1894], ["Sb", "4i", 0.1158, 0, 0.9627], ["Sb", "4i", 0.3396, 0, 0.6849], ["Sb", "4i", 0.4098, 0, 0.3672]], "relaxed_in": "r²SCAN+rVV10", "starting_structure": "a calculated one from the Alexandria database"}, "values": {"sites": {"Sb1": {"isomer_shift_mm_per_s": 1.34, "quadrupole_coupling_mm_per_s": 2.36, "Vzz_1e21_V_per_m2": 5.38, "asymmetry": 0.97}, "Sb2": {"isomer_shift_mm_per_s": 0.94, "quadrupole_coupling_mm_per_s": 4.73, "Vzz_1e21_V_per_m2": -10.8, "asymmetry": 0.31, "Vzz_axis": "at 66° to its shortest bond (to Zn)"}, "Sb3": {"isomer_shift_mm_per_s": 0.52, "quadrupole_coupling_mm_per_s": -16.53, "Vzz_1e21_V_per_m2": 37.7, "asymmetry": 0.59, "Vzz_axis": "towards a neighbouring Sb"}}, "mean_isomer_shift_mm_per_s": 0.93}, "ground_state": {"method": "r²SCAN+rVV10", "program": "dft", "energy_above_hull_meV_per_atom": 8, "magnetic_order": "none"}, "notes_on_the_results": {"notes": ["At Sb1 the asymmetry is so near 1 that the quadrupole coupling and Vzz have no sign.", "By Löwdin's projections, Sb1's valence shell holds 1.69 s and 4.47 p electrons, of which the p orbital along the axis of Vzz holds 1.53 electrons, and the two across it 1.47 each on average; Sb2's valence shell holds 1.68 s and 4.35 p electrons, of which the p orbital along the axis of Vzz holds 1.50 electrons, and the two across it 1.43 each on average; Sb3's valence shell holds 1.63 s and 3.98 p electrons, of which the p orbital along the axis of Vzz holds 1.01 electrons, and the two across it 1.48 each on average. These counts move charge from anions to cations, so they compare only between sites with like neighbours, and to about 0.03 electron. In our tests such counts followed large changes of a gradient, but not always those of about 10%. In a few test crystals an s electron was worth about −19 mm/s of shift, and a p electron +1.", "The remaining notes are on the crystal's structure and ground state.", "In r²SCAN+rVV10, a gap as narrow as this crystal's is often half the real one, or less."]}, "run_times": {"this_property": ["r²SCAN+rVV10 single point with electric field gradients (14 atoms, 120 k-points): 16 s on 16 vCPUs (AMD EPYC).", "r²SCAN+rVV10 single point (14 atoms, 120 k-points): 21 s on 16 vCPUs (AMD EPYC).", "Together these used 9.9 vCPU-minutes."]}}